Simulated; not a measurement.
{"formula": "Bi2Se3", "space_group": "C2/m", "property": "effective masses", "method": {"name": "r²SCAN+rVV10 without spin–orbit coupling or phonons, as the bare bands' conductivity masses, averaged over each edge's carriers at 300 K", "program": "The DFT code and BoltzTraP2 26.3.1", "known_error": "Without spin–orbit coupling, masses in compounds of Tl, Pb, Bi, Po or At can be far off, and in our tests on two lead chalcogenides were about four times the measured ones or more."}, "notes": ["A carrier's mass is the harmonic mean over directions.", "The distance to the next band is the least at one k-point, among the states within 0.1 eV of the edge.", "Spin–orbit coupling on its heavy atoms can change the masses markedly.", "Coordinates of k are in the reciprocal axes of the conventional cell.", "The remaining notes are on the crystal's structure and ground state.", "The ground state's two gaps alone don't show whether spin–orbit coupling has inverted the bands.", "Without spin–orbit coupling, the gap in r²SCAN+rVV10 of a compound of Pb, Bi or Po can be far wider than the real one, as it is in PbTe and Bi₂Te₃.", "With spin–orbit coupling a gap in r²SCAN+rVV10 is usually too narrow, unless the bands are inverted, so it needn't be nearer the real one than the gap without."], "caution": "Some of these results are doubtful; see the notes after them.", "structure": {"cell": {"a": 14.923, "b": 4.044, "c": 9.558, "beta": 93.79}, "sites": [["Bi", "4i", 0.0216, 0, 0.2916], ["Bi", "4i", 0.2331, 0, 0.6989], ["Se", "4i", 0.1705, 0, 0.1391], ["Se", "4i", 0.3597, 0, 0.5049], ["Se", "4i", 0.4323, 0, 0.1439]], "relaxed_in": "r²SCAN+rVV10", "starting_structure": "a calculated one from the Materials Cloud three-dimensional crystals database, as copied in the data set Massive Atomic Diversity"}, "values": {"electron_mass_mₑ": 0.21, "electron_masses_by_direction_mₑ": {"at 6° from a": 0.13, "along b": 0.2, "at 6° from the normal to the ab plane": 0.7}, "electron_density_of_states_mass_mₑ": 0.36, "effective_density_of_conduction_states_at_300_K_per_cm3": 5.4e+18, "conduction_bottom_at": "near k = (0.07, 0, 0.17)", "distance_to_the_next_conduction_band_eV": 1.0, "hole_mass_mₑ": 0.87, "hole_masses_by_direction_mₑ": {"at 11° from c": 0.76, "along b": 0.84, "at 11° from the normal to the bc plane": 1.1}, "hole_density_of_states_mass_mₑ": 1.8, "effective_density_of_valence_states_at_300_K_per_cm3": 6.3e+19, "valence_top_at": "near k = (0.43, 0, −0.07)", "distance_to_the_next_valence_band_eV": 0.23}, "measured": ["Measured on Bi2Se3 (trigonal, R-3m): electron mass 0.15 m_e (density-of-states).", "Measured on Bi2Se3 (R-3m): electron mass 0.15 m_e (single crystal, in the basal plane, magneto-optical transmission and Shubnikov-de Haas).", "Measured on Bi2Se3 (R-3m): electron mass 0.155 m_e.", "Measured on Bi2Se3 (rhombohedral tetradymite type, R-3m): electron mass 0.19 m_e (in the basal plane, ARPES).", "Measured on Bi2Se3 (R-3m): electron mass 0.124 m_e (in the basal plane, conduction band at Gamma).", "Measured on Bi2Se3 (R-3m): hole mass 0.12 m_e.", "Measured on Bi2Se3 (R-3m): hole mass 0.24 m_e (in the basal plane, magneto-transport).", "Measured on Bi2Se3 (R-3m): hole mass 0.125 m_e."], "ground_state": {"method": "r²SCAN+rVV10", "program": "dft", "energy_above_hull_meV_per_atom": 61, "magnetic_order": "none"}, "notes_on_the_results": {"notes": ["Spin–orbit coupling may invert these bands, which would make these masses false.", "The remaining notes are on the crystal's structure and ground state.", "The crystal lies 61 meV per atom above another structure of this formula, a measured one (COD 9011965) in space group R-3m."]}, "run_times": {"this_property": ["r²SCAN+rVV10 single point with band energies, 6 runs (10 atoms, 96 k-points): from 8 s (bands at 19 k-points) to 28 s (bands at 320 k-points) on 16 vCPUs (AMD EPYC), summing to 1.8 min.", "r²SCAN+rVV10 single point with band energies (10 atoms, 96 k-points, bands at 2 k-points): 21 s on 4 vCPUs (AMD EPYC).", "BoltzTraP2, band interpolation and Boltzmann transport (10 atoms, 3 bands, 565 irreducible k-points): 31 s on 4 vCPUs (AMD EPYC).", "Together these used 33 vCPU-minutes."]}}